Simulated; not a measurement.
{"title": "The resistivity that dilute C adds to Pt2Al3", "method": "Plane-wave PAW DFT in our DFT code, at 570 eV with a Fermi–Dirac smearing of 0.1 eV. In a small cell of 90 sites, r²SCAN relaxed each defect from one or more shaken starts with no symmetry, and the lowest end was searched for lower electronic and magnetic states in each functional but LAK, which is run without spin, and only where r²SCAN finds no moment. A moment that gains under 0.01 eV is dropped. That form, and up to two within 0.2 eV of it, were then relaxed with their symmetry held in a large cell of 180 sites at the crystal's own lattice, which chose between them. The resistivity is that of a lone defect in the infinite metal, to all orders in the large cell's self-consistent potential (on 3×3×3 k-points), and is averaged over its equivalent sites and orientations. One at.% is one defect for each 100 of the crystal's atoms. At the Al site 2d, a separate search in that small cell began with the guest in holes beside the empty site, or in the place of an unlike neighbour that had moved onto it. A few of its lowest new ends were further starts, and were ranked in the large cell too. One is taken if it's lower by about 0.02 eV or more. At the Al site 2d, a lower form of another sort, with the guest well off that site or a host atom off its own, is given separately, as a pair. Its gain is from the final runs, while the energies of the next lowest ends are the relaxations', so the two can differ. PBEsol, RPBE and LAK take the same structure, scaled to their own volume of the crystal. It's the cold, dilute limit, with no phonons, clusters or Kondo effect, and with no spin–orbit coupling unless that is named.", "our tests": "In our r²SCAN tests on about ten symmetric defects in six good metals, a denser mesh or a smearing of 0.04 eV changed the resistivity by at most 2%, and a cell of half the size by at most 4% (or 5% for one very weak scatterer). On 28 impurities' places, about twice as many fresh starts of the same kinds found nothing lower by more than about 0.01 eV, but other kinds of start often did. The functionals' spread is no bound on the error. Every guest between the sites also had a separate search, which began with it in a host atom's place. That found a lower form for about one in twelve, all in compounds, and their records give that form or tell of it. About half of all the guests between the sites also had a wider search in VASP, which led to a form lower than ours for about 4% of them, so some of the rest probably have one too. Where H, B, C, N, O, F, P, S, Cl or Ar stands for a host atom, it was also searched from farther off that site. That found a lower form or pair at about one site in five, as their records say. Other guests had that search only in a few roomy hosts. About 600 of the searched sites also had a wider search in VASP, which led to a still lower form or pair at about 4% of them, so some of the rest probably have one too.", "lab check": "This method passed its lab check on elemental metals. The main method differed from the measured residual resistivities of 67 solutes and vacancies, in 12 elemental metals, by 30% on average, where our limit for passing is 35%. The 6 vacancies were off by a factor of 1.6 on average (5 too high), and the 12 solutes in cobalt by a factor of 1.6 on average (11 too low). The worst was a magnetic solute, too low by a factor of 4.9 in r²SCAN, but within a quarter in three other functionals. The main method differed from 6 less certain values, among them Ru's only two, by a factor of 2.3 on average. We found no measurement for Rh, Ir or a compound.", "host": {"formula": "Pt2Al3", "structure": "space group P-3m1", "space group": "P-3m1 (164)", "a, b and c in r²SCAN, Å": [4.211, 4.211, 5.194]}, "defects": [{"defect": "C between the sites", "the added resistivity in the dilute limit, in µΩ·cm per at.%, as a mean over directions": {"r²SCAN": 46.2, "PBEsol": 44.9, "RPBE": 45.2, "LAK": 46.8}, "the methods' range, as % of their mean": 4, "that resistivity along each axis, in r²SCAN": {"a": 32.2, "c": 74.2}, "that resistivity from the small cell, in r²SCAN": {"relaxed": 45.9, "relaxed, with spin–orbit coupling": 51.3}, "the relaxed defect, in r²SCAN": {"nearest atoms' distances from it, Å (and those of their sites in the perfect crystal)": ["1 Al at 1.96 (1.92)", "1 Al at 2.03 (2.25)", "2 Al at 2.05 (2.11)", "1 Pt at 2.05 (1.63)"], "largest move of a host atom, Å": 0.41, "swelling of the crystal at a fixed number of sites, Å³, from the stress": 9.6, "Bader charge, e": -2.38, "host atoms' median Bader charges, e": {"Pt": -3.2}}, "search": {"starts": 7, "of which ended in this form": 3, "next lowest ends, in r²SCAN": [{"eV higher, in the small cell": 0.33, "nearest atoms": {"Al": 2, "Pt": 2}, "shortest distance, Å": 1.9}, {"eV higher, in the small cell": 0.37, "nearest atoms": {"Al": 2, "Pt": 3}, "shortest distance, Å": 1.89}]}}, {"defect": "C bound to a vacancy on the Al site 1a", "the added resistivity in the dilute limit, in µΩ·cm per at.%, as a mean over directions": {"r²SCAN": 14.4, "PBEsol": 14.2, "RPBE": 14.2, "LAK": 14.1}, "the methods' range, as % of their mean": 2, "that resistivity along each axis, in r²SCAN": {"a": 9.32, "c": 24.6}, "that resistivity from the small cell, in r²SCAN": {"relaxed": 14.2, "with the host's atoms left on their sites": 22.3, "relaxed, with spin–orbit coupling": 16.2}, "the relaxed defect, in r²SCAN": {"nearest atoms' distances from it, Å (and those of their sites in the perfect crystal)": ["3 Pt at 2.09 (2.43)"], "largest move of a host atom, Å": 0.34, "distance from the site's middle, Å": 0.83, "swelling of the crystal at a fixed number of sites, Å³, from the stress": -5.3, "Bader charge, e": -0.48, "host atoms' median Bader charges, e": {"Pt": -3.2}}, "search": {"starts": 6, "of which ended in this form": 4, "next lowest ends, in r²SCAN": [{"eV higher, in the small cell": 0.22, "nearest atoms": {"Pt": 3, "Al": 1}, "shortest distance, Å": 1.98}]}}, {"defect": "C bound to a vacancy on the Al site 2d", "the added resistivity in the dilute limit, in µΩ·cm per at.%, as a mean over directions": {"r²SCAN": 18.5, "PBEsol": 17.7, "RPBE": 18.4, "LAK": 19.2}, "the methods' range, as % of their mean": 8, "that resistivity along each axis, in r²SCAN": {"a": 15.4, "c": 24.6}, "that resistivity from the small cell, in r²SCAN": {"relaxed": 19.0, "with the host's atoms left on their sites": 29.9, "relaxed, with spin–orbit coupling": 21.4}, "the relaxed defect, in r²SCAN": {"nearest atoms' distances from it, Å (and those of their sites in the perfect crystal)": ["1 Pt at 1.91 (2.12)", "1 Pt at 1.94 (2.18)", "1 Al at 2.14 (1.81)"], "largest move of a host atom, Å": 0.34, "distance from the site's middle, Å": 1.06, "swelling of the crystal at a fixed number of sites, Å³, from the stress": 0.3, "Bader charge, e": -0.66, "host atoms' median Bader charges, e": {"Pt": -3.2}}, "search": {"starts": 11, "of which ended in this form": 1, "next lowest ends, in r²SCAN": [{"eV higher, in the large cell": 0.12, "nearest atoms": {"Pt": 3}, "shortest distance, Å": 2.06}, {"eV higher, in the small cell": 0.51, "nearest atoms": {"Pt": 3, "Al": 1}, "shortest distance, Å": 2.01}, {"eV higher, in the small cell": 0.51, "nearest atoms": {"Pt": 4, "Al": 1}, "shortest distance, Å": 1.94}]}, "doubts": ["Some of these results are doubtful; see the notes after them."], "notes_on_the_results": {"doubts": ["In r²SCAN it's only metastable, since the same atoms are 0.48 eV lower as a pair: C at a vacancy of Pt, near Pt on the Al site 2d."]}}, {"defect": "C bound to a vacancy on the Pt site", "the added resistivity in the dilute limit, in µΩ·cm per at.%, as a mean over directions": {"r²SCAN": 52.9, "PBEsol": 51.4, "RPBE": 51.0, "LAK": 53.5}, "the methods' range, as % of their mean": 5, "that resistivity along each axis, in r²SCAN": {"a": 37.5, "c": 83.6}, "that resistivity from the small cell, in r²SCAN": {"relaxed": 55.5, "with the host's atoms left on their sites": 64.6, "relaxed, with spin–orbit coupling": 61.8}, "the relaxed defect, in r²SCAN": {"nearest atoms' distances from it, Å (and those of their sites in the perfect crystal)": ["1 Al at 1.93 (1.73)", "2 Al at 2.13 (2.32)", "1 Al at 2.18 (2.73)", "1 Al at 2.23 (2.69)"], "largest move of a host atom, Å": 0.57, "distance from the site's middle, Å": 0.83, "swelling of the crystal at a fixed number of sites, Å³, from the stress": -5.0, "Bader charge, e": -2.98, "host atoms' median Bader charges, e": {"Pt": -3.19}}, "search": {"starts": 7, "of which ended in this form": 5, "next lowest ends, in r²SCAN": [{"eV higher, in the large cell": 0.06, "nearest atoms": {"Al": 4}, "shortest distance, Å": 1.92}, {"eV higher, in the small cell": 0.92, "nearest atoms": {"Al": 5}, "shortest distance, Å": 1.9}]}}], "lower pairs": [{"defect": "C at a vacancy of Pt, near Pt on the Al site 2d", "the added resistivity in the dilute limit, in µΩ·cm per at.%, as a mean over directions": {"r²SCAN": 58.5, "PBEsol": 57.2, "RPBE": 57.4, "LAK": 58.9}, "the methods' range, as % of their mean": 3, "its energy less that of C bound to a vacancy on the Al site 2d, which has the same atoms, eV": {"r²SCAN": -0.48, "PBEsol": -0.54, "RPBE": -0.53}, "that resistivity along each axis, in r²SCAN": {"a": 41.0, "c": 93.6}, "that resistivity from the small cell, in r²SCAN": {"relaxed": 58.6, "relaxed, with spin–orbit coupling": 65.2}, "the relaxed defect, in r²SCAN": {"nearest atoms' distances from it, Å (and those of their sites in the perfect crystal)": ["1 Al at 1.96 (1.81)", "2 Al at 2.09 (2.22)", "1 Al at 2.12 (2.50)", "1 Pt at 2.21 (0.93)"], "largest move of a host atom, Å": 1.86, "distance from the site's middle, Å": 2.97, "its distance from the nearest site, which is Pt's, Å": 0.93, "host atoms that moved over 1 Å": ["Pt by 1.86 Å, to 0.77 Å from the nearest site, which is Al's"], "swelling of the crystal at a fixed number of sites, Å³, from the stress": -4.6, "Bader charge, e": -2.36, "host atoms' median Bader charges, e": {"Pt": -3.18}}, "search": {"starts": 13, "of which ended in this form": 1, "next lowest ends, in r²SCAN": [{"eV higher, in the large cell": 0.07, "nearest atoms": {"Pt": 1, "Al": 3}, "shortest distance, Å": 1.89}, {"eV higher, in the large cell": 0.53, "nearest atoms": {"Pt": 2, "Al": 1}, "shortest distance, Å": 1.91}]}, "doubts": ["Some of these results are doubtful; see the notes after them."], "notes_on_the_results": {"doubts": ["A host atom has moved 1.86 Å from its site, so the method is less reliable for it."]}}], "where it sits": {"about": "Each place's energy over the lowest one's, in eV, with any host atom that it replaces returned to the crystal. Vibrations are left out, and this doesn't say how much dissolves. Those of the lower pairs that have a displaced host atom are left out of all this, and can be the lowest near a bound. The energies depend on the host's chemical potentials, and are given at the two outer bounds, where one of its own point defects costs nothing. A compound that forms a second phase first can stop an eV or more short of either. A functional is left out if those defects lack it, or if in it they would form by themselves. A place that is lowest at both bounds is lowest at any composition, and otherwise these don't settle it.", "at the bound that is rich in Pt": {"between the sites": {"r²SCAN": 0.0, "PBEsol": 0.0, "RPBE": 0.0}, "bound to a vacancy on the Al site 1a": {"r²SCAN": 0.25, "PBEsol": 0.4, "RPBE": 0.42}, "bound to a vacancy on the Al site 2d": {"r²SCAN": 0.67, "PBEsol": 0.89, "RPBE": 0.69}, "bound to a vacancy on the Pt site": {"r²SCAN": 0.91, "PBEsol": 0.7, "RPBE": 0.83}}, "at the bound that is rich in Al": {"between the sites": {"r²SCAN": 1.69, "PBEsol": 1.56, "RPBE": 1.52}, "bound to a vacancy on the Al site 1a": {"r²SCAN": 3.68, "PBEsol": 3.46, "RPBE": 3.5}, "bound to a vacancy on the Al site 2d": {"r²SCAN": 4.1, "PBEsol": 3.95, "RPBE": 3.78}, "bound to a vacancy on the Pt site": {"r²SCAN": 0.0, "PBEsol": 0.0, "RPBE": 0.0}}, "halfway between those": {"between the sites": {"r²SCAN": 0.39, "PBEsol": 0.43, "RPBE": 0.35}, "bound to a vacancy on the Al site 1a": {"r²SCAN": 1.51, "PBEsol": 1.58, "RPBE": 1.54}, "bound to a vacancy on the Al site 2d": {"r²SCAN": 1.94, "PBEsol": 2.07, "RPBE": 1.82}, "bound to a vacancy on the Pt site": {"r²SCAN": 0.0, "PBEsol": 0.0, "RPBE": 0.0}}}, "series": ["The resistivity of C between the sites in conductors for wiring", "The resistivity of foreign atoms between the sites of Pt2Al3", "The resistivity of C in place of an atom in conductors for wiring", "The resistivity of foreign atoms on the Al site 1a of Pt2Al3", "The resistivity of foreign atoms on the Al site 2d of Pt2Al3", "The resistivity of foreign atoms on the Pt site of Pt2Al3", "The resistivity of C paired with a vacancy or a displaced atom in conductors for wiring"], "structures, in r²SCAN": {"crystal": {"primitive vectors, Å": [[4.2111, 0.0, 0.0], [-2.1056, 3.6469, 0.0], [0.0, 0.0, 5.194]], "atoms, Å": ["Al 0 0 0", "Al 0 2.4313 3.3609", "Al 2.1056 1.2156 1.8331", "Pt 0 2.4313 0.8637", "Pt 2.1056 1.2156 4.3303"], "supercell, in primitive vectors": [[4, 2, -1], [-2, -4, -1], [-2, 2, -1]]}, "C between the sites": {"place in the crystal, Å": [1.02, 0.589, 3.281], "nearest atoms, from there": ["C 0 0 0", "Al 1.052 0.607 -1.535", "Al -1.006 -0.581 1.663", "Pt 1.364 0.787 1.309", "Al 0.942 -1.822 0.024", "Al -1.107 1.727 0.024", "Pt 1.083 -1.871 -2.484", "Pt -1.079 1.873 -2.484", "Pt -1.061 -3.099 1.055", "Pt -3.214 0.63 1.055", "Pt 1.077 -1.803 2.77", "Pt -1.023 1.834 2.77", "Al -1.044 -0.603 -3.322", "Al -1.063 -3.072 -1.464", "Al -3.192 0.616 -1.464", "Al -3.161 -1.825 0.072", "Al 3.291 1.9 0.112", "Al 3.265 -0.584 2.01", "Al 1.127 3.119 2.01", "Al 1.08 0.623 3.801", "Pt 1.065 0.615 -4.152", "Pt 3.157 1.823 -2.374", "Pt -3.135 -1.81 -2.421", "Pt -0.997 4.219 1.03", "Pt 3.155 -2.973 1.03", "Pt -3.122 -1.802 2.753"]}, "C bound to a vacancy on the Al site 1a": {"place in the crystal, Å": [0.0, 0.0, 0.0], "nearest atoms, from there": ["C 0 0 0.83", "Pt 1.811 -1.046 0.833", "Pt 0 2.092 0.833", "Pt -1.811 -1.046 0.833", "Pt 0 -2.479 -0.932", "Pt -2.147 1.239 -0.932", "Pt 2.147 1.239 -0.932", "Al -2.072 -1.197 -1.852", "Al 2.072 -1.197 -1.852", "Al 0 2.393 -1.852", "Al 2.186 1.262 1.866", "Al 0 -2.525 1.866", "Al -2.186 1.262 1.866", "Al 2.086 -1.204 3.363", "Al 0 2.408 3.363", "Al -2.086 -1.204 3.363", "Al -2.087 3.608 -0.024", "Al 2.081 -3.612 -0.024", "Al 2.087 3.608 -0.024", "Al 4.169 0.003 -0.024", "Al -2.081 -3.612 -0.024", "Al -4.169 0.003 -0.024", "Al 0 -2.426 -3.392", "Al -2.101 1.213 -3.392", "Al 2.101 1.213 -3.392"]}, "C bound to a vacancy on the Al site 2d": {"place in the crystal, Å": [0.0, 2.431, 3.361], "nearest atoms, from there": ["C 0.772 -0.446 -0.577", "Pt 0.067 -0.038 -2.299", "Pt 1.936 -1.118 0.817", "Pt -0.027 0.016 2.69", "Pt -0.016 2.554 1.023", "Pt -2.22 -1.263 1.023", "Al -0.007 2.447 -1.457", "Al -2.123 -1.217 -1.457", "Al -2.075 1.198 1.698", "Al -0.068 -2.403 1.852", "Al 2.048 1.26 1.852", "Al 2.38 -1.374 -1.642", "Al -2.083 1.202 -3.312", "Al 2.134 1.208 -3.41", "Al 2.095 3.641 0.005", "Al 0.021 -2.452 -3.41", "Al -2.105 -3.635 0.005", "Al -2.118 3.659 0.006", "Al -4.228 0.005 0.006", "Al 2.099 -3.725 -0.014", "Al 4.276 0.045 -0.014", "Al 2.068 -1.194 3.635", "Al -2.126 -1.202 3.668", "Al -0.022 2.442 3.668", "Pt -2.058 -1.201 -4.176", "Pt 0.011 2.383 -4.176"]}, "C bound to a vacancy on the Pt site": {"place in the crystal, Å": [0.0, 2.431, 0.864], "nearest atoms, from there": ["C 0.221 0.127 0.791", "Al 1.669 0.964 -0.602", "Al -1.707 -0.985 0.886", "Al -0.057 2.226 1.004", "Al 1.899 -1.162 1.004", "Al -2.06 1.204 -1.07", "Al 0.013 -2.386 -1.07", "Al 0.012 0.007 -2.686", "Al 0.077 0.044 2.712", "Pt -2.124 -1.226 -1.751", "Pt 2.139 -1.257 -1.784", "Pt -0.019 2.481 -1.784", "Pt 2.05 3.519 -0.008", "Pt 4.072 0.016 -0.008", "Pt -2.042 -3.573 0", "Pt -4.115 0.019 0", "Pt -2.078 3.575 0.015", "Pt 2.057 -3.587 0.015", "Pt -2.067 -1.194 3.441", "Pt -0.003 2.475 3.531", "Pt 2.142 -1.24 3.531", "Al -2.1 -3.583 2.479", "Al -4.153 -0.027 2.479", "Al 2.072 3.622 2.491", "Al 4.173 -0.017 2.491", "Al -2.097 -1.211 -4.24"]}, "C at a vacancy of Pt, near Pt on the Al site 2d": {"place of the site that lost its atom, Å": [0.0, 2.431, 3.361], "nearest atoms, from there": ["Pt -0.652 -0.376 0.166", "Pt -0.017 -0.01 -2.562", "Pt 0.012 2.446 1.006", "Pt 2.124 -1.212 1.006", "Al -0.005 2.301 -1.471", "Al 1.99 -1.155 -1.471", "Pt 0.021 0.012 2.784", "Al -0.105 -2.318 1.777", "Al -2.06 1.068 1.777", "C -2.566 -1.481 0.2", "Al 2.09 1.207 1.751", "Al -2.144 -1.238 -1.697", "Al -2.145 -3.513 -0.039", "Al -4.115 -0.101 -0.039", "Al 2.1 1.213 -3.346", "Al -2.088 3.614 0", "Al 2.086 -3.615 0", "Al -2.125 1.215 -3.396", "Al -0.011 -2.448 -3.396", "Al 2.091 3.633 0", "Al 4.192 -0.005 0", "Al -2.108 -1.217 3.665", "Al 2.103 -1.204 3.694", "Al 0.009 2.424 3.694", "Al -3.916 -2.261 1.635", "Pt 2.105 -1.222 -4.214", "Pt -0.006 2.434 -4.214", "Pt -2.083 -3.676 2.741", "Pt -4.225 0.034 2.741"]}}, "run_times": ["r²SCAN relaxation of the perfect crystal in our DFT code (5 atoms): 20 s on 8 vCPUs (Intel Xeon).", "r²SCAN relaxations from several starts, without symmetry, in our DFT code, 6 runs (90 to 91 atoms): 433 to 2,664 s each on 16 vCPUs (AMD EPYC, Intel Xeon).", "r²SCAN search for lower electronic states in our DFT code, 5 runs (90 to 91 atoms): 448 to 674 s each on 16 vCPUs (AMD EPYC, Intel Xeon, Intel Xeon 6975P-C).", "PBEsol stresses of the perfect crystal, for its volume, in our DFT code (5 atoms): 37 s on 8 vCPUs (AMD EPYC).", "PBEsol search for lower electronic states in our DFT code, 5 runs (90 to 91 atoms): 173 to 514 s each on 16 vCPUs (AMD EPYC 9755, AMD EPYC 9R45, Intel Xeon, Intel Xeon 6975P-C).", "RPBE stresses of the perfect crystal, for its volume, in our DFT code (5 atoms): 38 s on 8 vCPUs (AMD EPYC).", "RPBE search for lower electronic states in our DFT code, 5 runs (90 to 91 atoms): 158 to 406 s each on 16 vCPUs (AMD EPYC, Intel Xeon).", "r²SCAN relaxation in our DFT code, 8 runs (180 to 181 atoms): 277 to 778 s each on 16 vCPUs (AMD EPYC, AMD EPYC 9755, AMD EPYC 9R45, Intel Xeon, Intel Xeon 6975P-C, Intel Xeon Platinum 8488C).", "r²SCAN residual resistivity in our DFT code, 13 runs (90 to 181 atoms): 144 to 1,053 s each on 16 vCPUs (AMD EPYC, AMD EPYC 9R45, Intel Xeon, Intel Xeon 6975P-C, Intel Xeon Platinum 8488C).", "PBEsol residual resistivity in our DFT code, 5 runs (180 to 181 atoms): 224 to 692 s each on 16 vCPUs (AMD EPYC, AMD EPYC 9755, Intel Xeon).", "RPBE residual resistivity in our DFT code, 5 runs (180 to 181 atoms): 173 to 718 s each on 16 vCPUs (AMD EPYC, AMD EPYC 9755, Intel Xeon).", "LAK stresses of the perfect crystal, for its volume, in our DFT code (5 atoms): 61 s on 8 vCPUs (AMD EPYC).", "LAK residual resistivity in our DFT code, 5 runs (180 to 181 atoms): 296 to 753 s each on 16 vCPUs (AMD EPYC, AMD EPYC 9755, Intel Xeon 6975P-C, Intel Xeon Platinum 8488C).", "r²SCAN+SOC residual resistivity in our DFT code, in which at least one calculation stopped for want of memory, 4 runs: 431 to 1,165 s each on 16 vCPUs (AMD EPYC, Intel Xeon, Intel Xeon 6975P-C).", "r²SCAN+SOC residual resistivity in our DFT code, 4 runs (90 to 91 atoms): 39 to 47 s each on one H100.", "r²SCAN single point on the perfect supercell in our DFT code, 2 runs (90 to 180 atoms): 27 to 42 s each on 16 vCPUs (AMD EPYC).", "PBEsol single point on the perfect supercell in our DFT code (180 atoms): 39 s on 16 vCPUs (AMD EPYC).", "RPBE single point on the perfect supercell in our DFT code (180 atoms): 35 s on 16 vCPUs (AMD EPYC).", "r²SCAN stresses of the perfect crystal, for its volume, in our DFT code (5 atoms): 45 s on 8 vCPUs (AMD EPYC).", "r²SCAN+SOC residual resistivity in our DFT code (90 atoms): 1,308 s on 16 vCPUs (Intel Xeon)."]}